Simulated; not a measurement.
{"formula": "BaGdCo2O5", "space_group": "P4/mmm", "property": "surface energy and work function", "of": {"face": "(0 0 1)", "terminations": ["Co, with 2 O at 0.41 Å beneath it as cut", "BaO, with Co at 1.89 Å beneath it as cut"]}, "method": {"name": "r²SCAN on a slab", "program": "dft", "known_error": "In our r²SCAN tests on four faces of Fe and Ni, work functions were 0.25 to 1.0 eV too low, and Fe's mean surface energy matched measurement; other magnets' are untested."}, "notes": ["The slab was started in the crystal's magnetic order, and no other was tried at the face.", "The surface stress is rough: in our test on one face of a metal, it went from 0.8 to 1.9 N/m with the mesh and the thickness.", "The moments are sizes, for each element's outermost atoms, however deep those lie. Each is within a sphere whose radius is about 0.4 of its atom's shortest bond, so a change in that bond at the face changes the value by that alone.", "The cut breaks 26.3 Ba–O (3.02 Å) and 6.6 Co–O (1.89 Å) bonds per nm², for the two new faces together.", "The slab's two sides differ, so its energy and stress are their means, and any pair of numbers is in the order of the terminations.", "The slab's atoms weren't shaken in DFT, so any distortion that orders the orbitals at the face may have been missed. In our tests with a U on six faces whose ions have a choice of orbitals, shaking lowered two surface energies, by 12 and 23%.", "The slab is bare and stoichiometric. A learned potential (PET-OMat, with Tb for Gd) chose its cut and starting positions, from which r²SCAN relaxed it, with its middle held. A reconstruction may have been missed, and no other thickness was tried.", "The remaining notes are on the crystal's structure and ground state.", "A real form can lie above another if it is made at high pressure or temperature. DFT can also misrank two forms, as r²SCAN puts rutile above anatase, and hcp Co above bcc.", "Without a U, r²SCAN can turn an insulating oxide or halide with moments into a metal.", "r²SCAN can give a metal moments that are too large, or that the real one lacks, and can choose the wrong order.", "r²SCAN puts the magnetic metals Cr, Fe and Co too low in energy beside many of their compounds, so this crystal's energy above the hull may be too high."], "caution": "Some of these results are doubtful; see the notes after them.", "structure": {"cell": {"a": 3.903, "c": 7.489}, "sites": [["Ba", "1a", 0, 0, 0], ["Gd", "1b", 0, 0, 0.5], ["Co", "2h", 0.5, 0.5, 0.2529], ["O", "1c", 0.5, 0.5, 0], ["O", "4i", 0, 0.5, 0.3084]], "relaxed_in": "r²SCAN", "starting_structure": "a calculated one from the Materials Project", "slab": {"atoms": 36, "thickness_A": 15.0, "surface_cell": {"a": 5.52, "b": 5.52, "gamma": 90.0}}}, "values": {"mean_surface_energy_J_per_m2": 0.84, "work_function_eV": [4.66, 2.02], "mean_tensile_surface_stress_averaged_over_directions_N_per_m": 1.8, "outer_atoms_move_out_from_slab_middle_A": [{"Co": -0.15}, {"Ba": -0.14, "O": 0.06}], "moment_within_spheres_of_topmost_atoms_μB": [{"Co": 2.5, "Gd": 6.87}, {"Co": 2.42, "Gd": 6.89}], "their_moment_within_spheres_in_the_crystal_μB": [{"Co": 2.34, "Gd": 6.89}, {"Co": 2.34, "Gd": 6.89}]}, "ground_state": {"method": "r²SCAN", "program": "dft", "energy_above_hull_meV_per_atom": 23, "magnetic_order": "antiferromagnetic"}, "notes_on_the_results": {"notes": ["The final run, on a finer mesh than the relaxation's, leaves forces of up to 0.10 eV/Å, so the moves are rough.", "In r²SCAN+U (U = 2.3 eV on Co) the crystal is a metal. Here it's relaxed and cut without the U, which our slabs keep only for closed shells, or for magnets with a clear gap. The slab's d or f electrons may still have settled in other orbitals than the crystal's, which isn't checked directly.", "The remaining notes are on the crystal's structure and ground state.", "Another structure of this formula, one from the Materials Project in space group I4/mmm, lies 6 meV per atom below the crystal."]}, "run_times": {"this_property": ["The learned potential PET-OMat, first guess at the structure, which DFT may not use (18 atoms): 13 s on 4 vCPUs (AMD EPYC).", "The learned potential PET-OMat, screening and relaxations of candidate slabs, 4 runs: from 47 s (at most 96 atoms, 1 face) to 6.7 min (at most 136 atoms, 4 faces) on 16 vCPUs, summing to 13 min.", "r²SCAN relaxation in a fixed cell, 3 runs (spin-polarised, cell with vacuum): from 51 s (36 atoms, 49 k-points, 5 steps) to 12 min (54 atoms, 20 k-points, 13 steps) on 16 vCPUs (AMD EPYC), summing to 18 min.", "r²SCAN single point, 6 runs (spin-polarised): from 34 s (18 atoms, 900 k-points) to 6.3 min (54 atoms, 42 k-points, cell with vacuum) on 16 vCPUs (AMD EPYC), summing to 18 min.", "r²SCAN single point with band energies (54 atoms, 42 k-points, bands at 17 k-points, spin-polarised, cell with vacuum): 8.4 min on 16 vCPUs (AMD EPYC).", "Together these used 15 vCPU-hours.", "These runs were for 3 cuts of its faces together."]}}